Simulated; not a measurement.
{"formula": "HgCdAsBr", "space_group": "Pmma", "property": "band gap under pressure", "method": {"name": "r²SCAN+rVV10, from cells of slightly less and more volume with the shape and atoms relaxed, at 0 K", "program": "dft", "known_error": "In our tests of r²SCAN on nine mostly stiff crystals without moments, the gap's dE/d ln V was on average 1.0 eV from the measured one and its dE/dP 7 meV per GPa, though a soft crystal's error per GPa can be many times that."}, "notes": ["Its molecules, chains or layers are only weakly bound to one another, so the modulus, and any slope per GPa, is rough.", "The slopes leave out spin–orbit coupling, which can change them.", "The remaining notes are on the crystal's structure and ground state.", "The gap in r²SCAN+rVV10 is typically 20 to 30% too narrow, by our tests."], "structure": {"cell": {"a": 10.923, "b": 4.72, "c": 9.442}, "sites": [["Hg", "2a", 0, 0, 0], ["Hg", "2e", 0.25, 0, 0.2679], ["Cd", "4j", 0.0747, 0.5, 0.7146], ["As", "4i", 0.0215, 0, 0.2652], ["Br", "2f", 0.25, 0.5, 0.5108], ["Br", "2f", 0.25, 0.5, 0.9325]], "relaxed_in": "r²SCAN+rVV10", "starting_structure": "a calculated one from the Materials Project"}, "values": {"gap_slope_with_pressure_meV_per_GPa": 102, "gap_slope_with_log_volume_eV": -2.3, "least_direct_gap_slope_with_log_volume_eV": -2.07, "hydrostatic_bulk_modulus_GPa": 22.6}, "ground_state": {"method": "r²SCAN+rVV10", "program": "dft", "energy_above_hull_meV_per_atom": 27, "band_gap_eV": 1.53, "band_gap_with_spin_orbit_eV": 1.54, "magnetic_order": "none"}, "notes_on_the_results": {"notes": ["With 2% less and more volume (steps of 0.02 in ln V), and the shape and atoms relaxed, the pressure changes by +0.47 and −0.44 GPa, which is a bulk modulus of 22.6 GPa. Each 1% of volume changes a by 0.10%, b by 0.07% and c by 0.82%.", "The r²SCAN+rVV10 gap changes by +46 meV when squeezed and by −46 meV when stretched, so dE/d ln V is −2.30 eV and dE/dP is 101.6 meV per GPa.", "The least direct gap changes by +41 meV when squeezed and by −41 meV when stretched, so its dE/d ln V is −2.07 eV and its dE/dP is 91.4 meV per GPa."]}, "run_times": {"this_property": ["r²SCAN+rVV10 relaxation in a fixed cell, 6 runs (16 atoms, 84 k-points): from 13 s (3 steps) to 34 s (5 steps) on 16 vCPUs (AMD EPYC), summing to 2.5 min.", "r²SCAN+rVV10 single point with band energies, 3 runs (16 atoms, 24 k-points, bands at 26 k-points): 9 to 11 s each on 16 vCPUs (AMD EPYC), summing to 29 s.", "Together these used 48 vCPU-minutes."]}}